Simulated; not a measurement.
{"material": "amorphous Al₉₄Si₆ oxynitride with 28% N", "family": "amorphous high-κ oxides", "design": {"base": "Al", "second": "Si", "second_percent": 6, "third": null, "third_percent": 0, "fourth": null, "fourth_percent": 0, "nitrogen": 28}, "nominal_atomic_percent": {"Al": 40.13, "N": 16.04, "O": 41.26, "Si": 2.56}, "method": "One cell of this glass, which learned potentials quenched from the melt and DFT then relaxed. One cell's values scatter about the glass's. Springs kept the hot anions from pairing. So fast a quench leaves more disorder than a real glass has, and the composition may really crystallise or unmix. VASP then calculated the cells in r²SCAN+rVV10 at one k-point, without spin. A cell counts as relaxed if no force is over 0.15 eV/Å. A learned potential proposes how the ions follow a strain or a field, and directions in which it slides are pinned. That can leave one cell's modulus a fifth too high. The moduli are Voigt's averages, an upper bound. Neighbours are counted within 1.32 times the cation's usual distance to its three nearest anions, and their means are over the cations. The mean bond length averages each kind of bond's median. The formation energy is from the elements' crystals and molecules, whose runs had their own cutoff and k-meshes, with no correction. The electrons' responses are plain r²SCAN's. The spectrum is of independent electrons on a finer mesh, with the empty bands raised by HSE06's shift. Tauc's line is fitted where α is 30,000 to 200,000 per cm, and no gap is given where it ends well below the cells' lowest transitions. The index is at 633 nm, from ε∞ in a finite field, with that spectrum's dispersion.", "check_against_measurements": {"summary": "Against measurements on dense films and bulk glasses of oxides and oxynitrides, this method's mean error, and its root-mean-square error in a change, were: density 1% low and 5% (45 cases); Young's modulus 18% low and 21% (29 cases); index 1% high and 3% (34 cases); dielectric constant κ 3% low and 37% (76 cases); Tauc gap 13% low and 23% (31 cases, and 1 with no value). Over amorphous materials of all sorts, they were 1% high and 2% for 50 bond lengths, and 1% high and 13% for 53 coordination numbers. No formation energy or thermal conductivity was compared.", "properties": {"density": {"bar": "met", "least_change_taken_as_resolved": "12%"}, "Young's modulus": {"bar": "missed, with an error in a change of 21% (23% among films), against a bar of 11% and 64% for predicting no change", "least_change_taken_as_resolved": "26%"}, "refractive index": {"bar": "missed, with an error in a change of 4.1% among films, against a bar of 3.5% and 19% for predicting no change", "least_change_taken_as_resolved": "7%"}, "dielectric constant κ": {"bar": "missed, with an error in a change of 37% (45% among films), against a bar of 15% and 90% for predicting no change", "least_change_taken_as_resolved": "57%"}, "Tauc gap": {"bar": "missed, with an error in a change of 23%, against a bar of 9% and 39% for predicting no change", "least_change_taken_as_resolved": "26%"}, "mean bond length": {"bar": "missed, with an error in a change of 2.7% among films, against a bar of 2% and 22% for predicting no change", "least_change_taken_as_resolved": "4%"}, "mean coordination number": {"bar": "missed, with an error in a change of 13% (15% among films), against a bar of 10% and 69% for predicting no change", "least_change_taken_as_resolved": "17%"}}}, "atoms_in_the_cell": {"Al": 40, "N": 16, "O": 40, "Si": 2}, "density_g_per_cm3": 3.02, "youngs_modulus_gpa": 182.261, "mean_coordination": 4.31, "mean_bond_length_angstrom": 1.833, "formation_energy_ev_per_atom": -2.583, "static_dielectric_constant": 7.61, "refractive_index": 1.776, "tauc_gap_ev": 4.536, "bulk_modulus_gpa": 133.121, "shear_modulus_gpa": 71.654, "electronic_dielectric_constant": 3.086, "hse06_gap_between_levels_at_gamma_ev": 4.055, "failures": [], "structure_from_the_learned_potential": {"cubic_cell_side_angstrom": 10.323, "positions_angstrom": {"Al": [[6.61, 4.467, 10.063], [0.562, 3.061, 7.411], [2.545, 4.272, 2.334], [0.267, 7.986, 9.699], [8.652, 4.524, 8.299], [0.1, 5.917, 1.926], [2.475, 7.672, 1.62], [6.174, 10.007, 8.231], [3.931, 5.802, 4.497], [5.142, 3.167, 4.83], [2.735, 8.408, 6.617], [10.28, 3.041, 2.911], [6.015, 4.306, 6.972], [2.217, 2.171, 4.688], [1.032, 10.251, 7.261], [5.355, 1.379, 0.333], [9.791, 0.471, 4.528], [9.652, 3.308, 10.316], [4.093, 0.141, 5.891], [1.641, 9.273, 4.216], [8.617, 0.691, 1.655], [5.366, 7.862, 6.846], [0.85, 0.848, 9.75], [3.079, 10.126, 1.106], [8.157, 6.56, 5.642], [6.939, 9.614, 5.082], [5.04, 0.97, 3.347], [8.418, 1.307, 6.707], [0.852, 4.986, 4.926], [4.881, 8.137, 3.734], [4.849, 6.15, 1.934], [1.396, 5.438, 9.523], [0.041, 7.335, 6.875], [8.226, 3.911, 5.388], [3.973, 4.384, 9.831], [4.506, 7.599, 9.428], [3.365, 5.528, 7.02], [7.465, 6.085, 2.837], [7.996, 1.537, 9.613], [5.593, 3.601, 2.108]], "N": [[4.56, 4.586, 5.925], [4.287, 4.525, 3.041], [3.574, 7.044, 2.937], [9.641, 1.446, 0.228], [1.1, 6.84, 0.644], [5.132, 3.215, 0.407], [5.654, 9.661, 6.459], [7.656, 0.653, 8.137], [4.01, 1.652, 4.808], [3.785, 7.298, 7.65], [9.068, 6.837, 2.573], [1.031, 8.621, 6.159], [7.949, 3.364, 9.545], [7.89, 8.112, 4.713], [6.224, 8.037, 8.61], [0.117, 4.22, 8.865]], "O": [[8.857, 8.181, 9.815], [3.515, 8.512, 0.332], [4.629, 6.085, 0.15], [9.718, 3.829, 4.364], [1.34, 0.691, 4.524], [10.194, 9.159, 3.806], [7.085, 1.153, 0.803], [6.09, 7.188, 2.634], [6.041, 2.438, 3.326], [5.026, 0.337, 9.342], [10.001, 0.625, 6.32], [2.459, 4.453, 0.588], [1.293, 5.341, 3.167], [3.371, 9.02, 4.905], [7.779, 5.857, 9.33], [8.232, 9.477, 2.305], [2.221, 1.041, 0.381], [7.98, 0.703, 5.054], [4.469, 0.681, 1.745], [0.767, 9.54, 8.992], [1.089, 1.588, 8.144], [5.471, 4.542, 8.598], [5.687, 9.74, 3.779], [9.475, 1.496, 3.017], [6.72, 4.923, 1.625], [9.966, 4.144, 1.526], [5.144, 7.103, 5.209], [2.882, 10.171, 7.125], [1.483, 3.393, 5.869], [9.945, 6.01, 5.756], [7.506, 5.284, 4.423], [0.755, 6.827, 8.405], [1.753, 2.868, 3.1], [8.574, 7.461, 7.32], [9.102, 3.056, 6.836], [2.375, 5.913, 5.536], [2.801, 4.825, 8.515], [6.671, 3.01, 5.862], [2.142, 9.259, 2.4], [7.652, 5.115, 6.842]], "Si": [[7.831, 7.44, 8.843], [8.839, 8.346, 3.288]]}}, "structure_relaxed_by_dft": {"cubic_cell_side_angstrom": 10.32, "positions_angstrom": {"Al": [[6.602, 4.459, 10.052], [0.563, 3.065, 7.415], [2.543, 4.277, 2.331], [0.264, 7.987, 9.705], [8.647, 4.531, 8.294], [0.1, 5.913, 1.925], [2.479, 7.66, 1.625], [6.188, 10.001, 8.231], [3.931, 5.802, 4.491], [5.146, 3.163, 4.834], [2.726, 8.395, 6.608], [10.277, 3.04, 2.907], [6.01, 4.322, 6.96], [2.22, 2.171, 4.689], [1.04, 10.254, 7.261], [5.346, 1.38, 0.335], [9.794, 0.479, 4.527], [9.643, 3.315, 10.309], [4.093, 0.132, 5.888], [1.635, 9.27, 4.219], [8.611, 0.704, 1.659], [5.369, 7.857, 6.844], [0.848, 0.855, 9.756], [3.073, 10.117, 1.111], [8.164, 6.553, 5.632], [6.943, 9.611, 5.086], [5.045, 0.965, 3.347], [8.433, 1.302, 6.713], [0.851, 4.986, 4.926], [4.88, 8.131, 3.735], [4.861, 6.137, 1.934], [1.397, 5.439, 9.518], [0.037, 7.336, 6.878], [8.23, 3.901, 5.38], [3.972, 4.385, 9.817], [4.5, 7.598, 9.426], [3.367, 5.525, 7.009], [7.462, 6.077, 2.829], [7.992, 1.537, 9.613], [5.584, 3.594, 2.103]], "N": [[4.555, 4.585, 5.906], [4.279, 4.522, 3.038], [3.58, 7.034, 2.938], [9.635, 1.453, 0.239], [1.102, 6.835, 0.642], [5.128, 3.215, 0.399], [5.656, 9.655, 6.463], [7.701, 0.609, 8.15], [4.015, 1.649, 4.809], [3.786, 7.294, 7.649], [9.066, 6.837, 2.57], [1.022, 8.629, 6.149], [7.946, 3.36, 9.531], [7.892, 8.107, 4.713], [6.213, 8.04, 8.614], [0.114, 4.226, 8.862]], "O": [[8.852, 8.167, 9.819], [3.513, 8.51, 0.336], [4.626, 6.085, 0.15], [9.722, 3.829, 4.365], [1.344, 0.694, 4.509], [10.188, 9.163, 3.799], [7.078, 1.162, 0.809], [6.091, 7.179, 2.644], [6.038, 2.44, 3.325], [5.035, 0.347, 9.331], [10.021, 0.647, 6.315], [2.459, 4.462, 0.585], [1.289, 5.343, 3.166], [3.368, 9.019, 4.897], [7.755, 5.852, 9.323], [8.228, 9.479, 2.293], [2.219, 1.046, 0.394], [7.988, 0.697, 5.064], [4.467, 0.671, 1.748], [0.764, 9.544, 9.001], [1.09, 1.594, 8.156], [5.464, 4.546, 8.585], [5.685, 9.733, 3.79], [9.462, 1.503, 3.025], [6.706, 4.922, 1.618], [9.953, 4.146, 1.527], [5.138, 7.103, 5.214], [2.876, 10.165, 7.117], [1.483, 3.395, 5.869], [9.946, 6.003, 5.762], [7.51, 5.273, 4.413], [0.751, 6.832, 8.407], [1.754, 2.877, 3.102], [8.564, 7.447, 7.319], [9.104, 3.057, 6.839], [2.372, 5.91, 5.529], [2.799, 4.829, 8.506], [6.667, 3.013, 5.864], [2.137, 9.247, 2.401], [7.652, 5.113, 6.831]], "Si": [[7.814, 7.438, 8.842], [8.831, 8.344, 3.283]]}}, "run_times": ["melt and quench on the learned potential PET-MAD-S 1.6 (with VASP's single points, to correct its pressure), 6 runs (98 to 101 atoms): 5,000 to 6,673 s each on 4 vCPUs (AMD EPYC).", "r²SCAN+rVV10 relaxation in VASP, 6 runs (98 to 101 atoms): 192 to 370 s each on 16 vCPUs (AMD EPYC, Intel Xeon).", "r²SCAN response to a field in VASP, 4 runs (98 to 101 atoms): 537 to 838 s each on 16 vCPUs (AMD EPYC, Intel Xeon).", "r²SCAN+rVV10 force constants in VASP, 4 runs (98 to 101 atoms): 390 to 562 s each on 16 vCPUs (AMD EPYC, Intel Xeon).", "r²SCAN+rVV10 elastic constants in VASP, 6 runs (98 to 101 atoms): 488 to 816 s each on 16 vCPUs (AMD EPYC, Intel Xeon).", "HSE06 levels in VASP, 4 runs (98 to 101 atoms): 85 to 150 s each on 16 vCPUs (AMD EPYC, Intel Xeon).", "r²SCAN optical spectrum in VASP, 4 runs (98 to 101 atoms): 331 to 455 s each on 16 vCPUs (AMD EPYC, Intel Xeon)."]}